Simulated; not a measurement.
{"case": "H as an interstitial at the interface of SiO₂ on Si₀.₇₅Ge₀.₂₅(001)", "method": "The results below are calculated by density functional theory, and not measured. Each follows the name of its functional. The learned potential PET-MAD relaxed 371 starting structures. From its lowest, the roomiest holes and displacements of the best, r²SCAN in our DFT code (PAW, 500 eV, Gaussian smearing of 0.1 eV) relaxed 40 to 0.02 eV/Å on a shifted 3×3 k-mesh, and gave the listed sites' values on 5×5. The slab has a dipole correction. Its two ends are held, at the distance that PET-MAD's relaxation or else the clean cell gave, unless r²SCAN's stress across it was over 0.3 GPa and so reset that. HSE06, also in our DFT code, ran on the whole cell at r²SCAN's structures. Its value is its difference from r²SCAN on 3×3, added to r²SCAN's. Taking that on 2×2 instead moves the energies and shifts that are given by up to 0.02 eV. For the lower density, only each region's lowest site, and any undistorted rival of a distorted one, were relaxed again by r²SCAN in a wider cell, with spin where they had it and values on 3×3. The meshes leave a change of under about 0.03 eV between the densities unresolved. A site has spin only where a moment is given, but HSE06 also allows it on the others that have no wide gap. Nothing has spin–orbit coupling.", "check_against_measurements": "This method failed its check against measurements: at Si/SiO₂, r²SCAN missed six segregation energies from silicon's interior by 0.46 eV (root mean square), binding all five donors and acceptors 0.4 to 0.5 eV too weakly, and HSE06 did no better. Four energies that involve the oxide's interior put the dopant 2.5 to 4.6 eV too high there, and five potential steps missed measured changes in the band offset, mostly at unknown densities of dopant, by 1.06 eV, against 0.64 eV for guessing no change. No measurement tested the offsets themselves, which site is lowest, or any interface but SiO₂ on Si and on SiC.", "numerical_checks": "In 13 cases at insulators, r²SCAN single points in VASP came within 0.06 eV of our DFT code's for one segregation energy each and any shift, and a finer k-mesh moved those by up to 0.03 eV. A longer search found one lower site for that energy, of N by 0.18 eV, and a form of Se in Si that only a dense sheet can take.", "limits": "This is one ordered interface at 0 K, with one dopant atom in each cell. It has no steps, dislocations, vacancies, clusters or second phases, which can dominate a real sample, and nothing tests whether so much of the dopant would dissolve.", "interface": "Calculated figures here are r²SCAN's, unless another method is named. The slab has 29 Å of Si₀.₇₅Ge₀.₂₅(001), at r²SCAN's lattice constant (a = 5.495 Å), under 17 Å of SiO₂. The Si₀.₇₅Ge₀.₂₅ is an ordered stand-in for the random alloy, in which every atom has one Ge and three Si neighbours. Its planes come in pairs, alternately of pure Si and half Ge, and it ends in one plane of pure Si, so no Ge bonds to O. The oxide is one small network of SiO₄ tetrahedra, of about 2.2 g/cm³ on average, which stands in for the glass but repeats with the cell. The middle of its widest cage is about 3.0 Å from the nearest atom. No bond dangles, and hydrogen closes both outer faces. The cell has four Si atoms that bond both to O and to the semiconductor, with which they are counted. They lie in one plane, and each has two O neighbours. Two O atoms each bridge two of them. It is from 144 networks that were annealed by switching bonds under a model of springs. Of the denser ones, the learned potential PET-MAD picked and annealed four of low energy, and r²SCAN's energies chose among those. A real interface has many local structures, and this is only one. It was relaxed in r²SCAN with its top free, and its outer atoms at both ends are held from then on. Two dozen coolings of 3 ps with PET-MAD, which began at 700 to 1900 K, all returned to it.", "definitions": "The segregation energy is that of the cell with H on the lowest site found at the interface, less that with it on the lowest found in one side's interior, both as an interstitial. It is negative where the dopant prefers the interface, which reaches from about 3.9 Å under the boundary to 2.7 Å over it. The boundary is the height at which Si₀.₇₅Ge₀.₂₅, below, meets SiO₂. The energies in sites count from that lowest site at the interface. Every cell is neutral and has one dopant, so in an interior too the dopants form a sheet. Its carriers can pass to the other side, 1 to 2 nm away, so that reference isn't a bulk crystal's at a set Fermi level. The shift, or potential step, is the rise that the dopant gives to the bands of SiO₂ against those of Si₀.₇₅Ge₀.₂₅, from the electrostatic potential at each side's deep atoms. H was also tried in place of Ge, O or Si, with DFT only where the potential put that near the lowest. Sites that replace different atoms are compared at the chemical potentials that the crystals Si, Ge and SiO₂ set, which is the oxygen-poor limit, with silica or germania in the quartz form.", "warnings": ["Some of these results are doubtful; see the notes after them."], "dopant_density_in_1e14_per_cm2": 1.66, "segregation_energy_eV": {"from the interior of Si₀.₇₅Ge₀.₂₅": {"r2SCAN": -0.42, "HSE06": -0.49}, "from the interior of SiO₂": {"r2SCAN": null, "HSE06": null}}, "potential_step_eV": {"r2SCAN": 0.0, "HSE06": 0.0}, "lowest_site_at_the_interface": {"relaxed_in": "r2SCAN", "place": "the interface", "sort": "as an interstitial", "height_over_the_boundary_A": -0.2, "neighbours": "1 Si at 1.49 Å", "moment_muB": {"r2SCAN": 1.0}}, "partition_energy_eV": {"inside SiO₂ less inside Si₀.₇₅Ge₀.₂₅": {"r2SCAN": null, "HSE06": null}}, "at_a_lower_density_in_r2SCAN": {"dopant_density_in_1e14_per_cm2": 0.83, "segregation_energy_eV": {"from the interior of Si₀.₇₅Ge₀.₂₅": -0.4, "from the interior of SiO₂": null}, "potential_step_eV": 0.0, "neighbours_at_the_interface": "1 Si at 1.49 Å"}, "over_all_sorts_of_site_in_r2SCAN": {"lowest_sort": {"at the interface": "in place of O", "inside Si₀.₇₅Ge₀.₂₅": "as an interstitial"}, "segregation_energy_eV": {"from the interior of Si₀.₇₅Ge₀.₂₅": -0.91}, "potential_step_eV": -0.1}, "sites": [{"relaxed_in": "r2SCAN", "place": "the interior of Si₀.₇₅Ge₀.₂₅", "sort": "as an interstitial", "height_over_the_boundary_A": -13.6, "neighbours": "1 Si at 1.59 Å and 1 Ge at 1.68 Å", "counts_as_the_interface": false, "energy_eV": {"r2SCAN": 0.42}}, {"relaxed_in": "r2SCAN", "place": "the interior of Si₀.₇₅Ge₀.₂₅", "sort": "as an interstitial", "height_over_the_boundary_A": -13.5, "neighbours": "2 Si at 1.62 Å", "counts_as_the_interface": false, "energy_eV": {"r2SCAN": 0.42, "HSE06": 0.49}}, {"relaxed_in": "r2SCAN", "place": "the interface", "sort": "as an interstitial", "height_over_the_boundary_A": -2.2, "neighbours": "2 Ge at 1.64 to 1.77 Å", "counts_as_the_interface": true, "energy_eV": {"r2SCAN": 0.33}, "potential_step_eV": {"r2SCAN": -0.29}}, {"relaxed_in": "r2SCAN", "place": "the interface", "sort": "as an interstitial", "height_over_the_boundary_A": -0.4, "neighbours": "1 Si at 1.49 Å", "largest_move_of_another_atom_A": 0.6, "moment_muB": {"r2SCAN": 1.0}, "counts_as_the_interface": true, "energy_eV": {"r2SCAN": 0.24}, "potential_step_eV": {"r2SCAN": -0.03}}, {"relaxed_in": "r2SCAN", "place": "the interface", "sort": "in place of O", "height_over_the_boundary_A": -0.3, "neighbours": "1 Si at 1.49 Å", "replaces_atom": 147, "largest_move_of_another_atom_A": 0.8, "moment_muB": {"r2SCAN": 1.0}, "counts_as_the_interface": true, "energy_eV": {"r2SCAN": -0.49, "HSE06": -0.51}, "potential_step_eV": {"r2SCAN": -0.1, "HSE06": -0.1}}, {"relaxed_in": "r2SCAN", "place": "the interface", "sort": "as an interstitial", "height_over_the_boundary_A": -0.3, "neighbours": "1 Si at 1.49 Å", "largest_move_of_another_atom_A": 0.6, "moment_muB": {"r2SCAN": 1.0}, "counts_as_the_interface": true, "energy_eV": {"r2SCAN": 0.19}, "potential_step_eV": {"r2SCAN": 0.01}}, {"relaxed_in": "r2SCAN", "place": "the interface", "sort": "as an interstitial", "height_over_the_boundary_A": -0.2, "neighbours": "1 Si at 1.49 Å", "moment_muB": {"r2SCAN": 1.0}, "counts_as_the_interface": true, "energy_eV": {"r2SCAN": 0.0, "HSE06": 0.0}, "potential_step_eV": {"r2SCAN": 0.0, "HSE06": 0.0}}, {"relaxed_in": "r2SCAN", "place": "the interior of SiO₂", "sort": "as an interstitial", "height_over_the_boundary_A": 7.7, "neighbours": "none within bonding distance", "moment_muB": {"r2SCAN": 1.0}, "counts_as_the_interface": false, "energy_eV": {"r2SCAN": 0.98, "HSE06": 0.96}}, {"relaxed_in": "r2SCAN", "place": "the interior of SiO₂", "sort": "in place of O", "height_over_the_boundary_A": 8.7, "neighbours": "1 Si at 1.46 Å", "replaces_atom": 145, "moved_off_that_site_A": 1.0, "moment_muB": {"r2SCAN": 1.0}, "counts_as_the_interface": false, "energy_eV": {"r2SCAN": 0.87}}, {"relaxed_in": "r2SCAN", "place": "the interior of SiO₂", "sort": "as an interstitial", "height_over_the_boundary_A": 10.0, "neighbours": "none within bonding distance", "moment_muB": {"r2SCAN": 1.0}, "counts_as_the_interface": false, "energy_eV": {"r2SCAN": 0.98}}], "change_in_an_electrons_potential_energy": {"about": "In r²SCAN, with the dopant on that lowest site: the median over the other atoms in slices of 4 Å, against the deep atoms of Si₀.₇₅Ge₀.₂₅.", "height_over_the_boundary_A": [-29, -27, -22, -18, -14, -10, -6, -2, 2, 6, 10, 14, 17], "eV": [0.0, 0.0, 0.0, 0.0, 0.0, 0.0, -0.02, -0.03, 0.02, 0.0, -0.01, 0.0, -0.01]}, "why_null": ["For r²SCAN's segregation energy from SiO₂, HSE06's segregation energy from SiO₂, r²SCAN's partition energy, HSE06's partition energy and the lower density's energy from SiO₂: such values for the interior of SiO₂ missed measurements by 2.5 eV or more, so the calculated energies in the oxide are given only in sites."], "structures": {"about": "Cartesian positions in Å, both relaxed in r²SCAN. The doped one has the lowest site at the interface, and began from PET-MAD's relaxed structure. Atoms count from 1.", "cell": [[7.7711, 0.0, 0.0], [0.0, 7.7711, 0.0], [0.0, 0.0, 60.6034]], "boundary_z": 36.75, "held_atoms": [81, 82, 83, 84, 85, 86, 87, 88, 89, 90, 91, 92, 93, 94, 95, 96, 97, 98, 105, 108, 119, 120, 121, 122, 143, 144, 148, 149, 162], "clean": ["Si 6.078 1.898 36.127", "Si 5.504 5.897 36.236", "Si 1.533 2.021 36.239", "Si 2.359 5.740 36.272", "Ge 5.836 3.930 34.938", "Si 5.748 7.756 34.843", "Ge 1.997 7.765 35.046", "Si 1.937 3.900 34.893", "Ge 3.876 3.869 33.500", "Si 3.837 0.013 33.499", "Ge 0.017 7.734 33.572", "Si 0.004 3.924 33.527", "Si 3.872 1.922 32.124", "Si 3.852 5.846 32.146", "Si 0.005 1.953 32.203", "Si 7.770 5.821 32.138", "Si 5.842 1.911 30.825", "Si 5.811 5.859 30.816", "Si 1.918 1.970 30.807", "Si 1.929 5.806 30.785", "Ge 5.847 3.883 29.454", "Si 5.804 0.002 29.433", "Ge 1.953 0.007 29.431", "Si 1.906 3.882 29.422", "Ge 3.862 3.880 28.041", "Si 3.898 0.006 28.034", "Ge 7.741 7.770 28.027", "Si 0.003 3.886 28.028", "Si 3.880 1.925 26.657", "Si 3.880 5.846 26.668", "Si 7.759 1.962 26.656", "Si 7.761 5.809 26.655", "Si 5.819 1.923 25.308", "Si 5.818 5.848 25.312", "Si 1.935 1.964 25.314", "Si 1.938 5.807 25.317", "Ge 5.842 3.887 23.938", "Si 5.800 -0.001 23.937", "Ge 1.959 -0.001 23.943", "Si 1.917 3.886 23.939", "Ge 3.857 3.885 22.535", "Si 3.897 0.000 22.536", "Ge 7.744 7.770 22.538", "Si 0.013 3.886 22.538", "Si 3.879 1.923 21.163", "Si 3.879 5.848 21.163", "Si 7.766 1.962 21.165", "Si 7.766 5.809 21.164", "Si 5.823 1.923 19.818", "Si 5.823 5.847 19.818", "Si 1.937 1.962 19.817", "Si 1.937 5.809 19.816", "Ge 5.845 3.885 18.445", "Si 5.805 0.000 18.445", "Ge 1.959 0.000 18.444", "Si 1.919 3.885 18.444", "Ge 3.860 3.885 17.041", "Si 3.902 0.000 17.043", "Ge 7.745 0.000 17.041", "Si 0.016 3.885 17.043", "Si 3.882 1.923 15.669", "Si 3.882 5.848 15.670", "Si 7.768 1.963 15.669", "Si 7.768 5.808 15.669", "Si 5.825 1.925 14.323", "Si 5.825 5.846 14.323", "Si 1.940 1.960 14.323", "Si 1.940 5.811 14.323", "Ge 5.845 3.886 12.947", "Si 5.808 0.000 12.954", "Ge 1.960 0.000 12.947", "Si 1.923 3.885 12.955", "Ge 3.858 3.886 11.545", "Si 3.908 0.000 11.554", "Ge 7.743 0.000 11.545", "Si 0.022 3.886 11.554", "Si 3.885 1.919 10.178", "Si 3.885 5.852 10.178", "Si 7.771 1.967 10.179", "Si 7.771 5.805 10.179", "Si 5.828 1.943 8.837", "Si 5.828 5.828 8.837", "Si 1.943 1.943 8.837", "Si 1.943 5.828 8.837", "Ge 5.828 3.886 7.463", "Si 5.828 0.000 7.463", "Ge 1.943 0.000 7.463", "Si 1.943 3.886 7.463", "H 4.639 3.886 6.500", "H 7.017 3.886 6.500", "H 6.982 0.000 6.528", "H 4.674 0.000 6.528", "H 3.132 0.000 6.500", "H 0.754 0.000 6.500", "H 0.789 3.886 6.528", "H 3.097 3.886 6.528", "Si 1.679 1.050 52.481", "Si 4.828 1.709 52.430", "Si 5.708 2.618 49.634", "Si 2.192 5.309 46.961", "Si 3.246 2.500 47.759", "Si 3.583 0.050 45.852", "Si 0.408 5.369 44.372", "Si 7.330 2.585 43.674", "Si 5.673 6.697 53.103", "Si 6.471 5.452 39.114", "Si 0.848 1.687 49.644", "Si 0.660 5.864 52.518", "Si 1.592 6.128 39.198", "Si 4.865 2.544 41.708", "Si 6.780 0.115 45.520", "Si 2.473 6.893 43.010", "Si 6.314 5.527 50.450", "Si 2.009 1.757 41.981", "Si 6.105 2.251 39.030", "Si 1.358 1.457 39.128", "Si 4.096 5.524 40.944", "Si 0.080 6.860 48.335", "H 1.034 1.482 53.723", "H 5.145 3.003 53.045", "H 1.519 4.835 53.103", "H 4.683 6.057 53.972", "O 3.940 5.775 36.702", "O 4.717 2.308 48.401", "O 1.003 2.541 42.951", "O 2.837 7.581 44.433", "O 5.131 1.861 40.260", "O 1.892 7.709 39.144", "O 7.511 1.467 39.168", "O 3.085 1.431 46.548", "O 4.602 4.114 41.515", "O 1.657 0.186 42.106", "O 6.360 3.845 39.051", "O 3.552 1.943 42.427", "O 3.183 6.577 46.803", "O 2.723 5.399 40.089", "O 7.180 4.125 44.143", "O 6.387 6.038 37.602", "O 1.572 5.553 37.682", "O 1.473 5.628 43.175", "O 5.177 0.104 45.642", "O 5.400 1.847 37.623", "O 7.171 6.200 53.504", "O 1.528 7.214 52.289", "O 1.319 5.033 45.647", "O 7.261 1.541 44.912", "O 7.687 1.903 36.373", "O 5.601 0.539 53.247", "O 3.244 1.429 52.516", "O 1.869 2.241 40.446", "O 3.824 6.472 42.227", "O 2.107 2.334 48.888", "O 0.114 5.846 39.786", "O 5.560 4.151 50.108", "O 0.990 1.846 51.244", "O 6.501 6.344 49.065", "O 0.839 0.116 49.308", "O 1.996 2.160 37.808", "O 0.016 5.309 51.121", "O 6.138 2.252 42.645", "O 7.269 6.691 44.551", "O 5.406 6.317 51.535", "O 7.231 2.360 49.160", "O 7.463 7.628 46.965", "O 3.104 4.016 47.231", "O 1.102 5.622 48.117", "O 5.280 6.094 40.001", "O 5.322 1.673 50.885"], "doped": ["Si 6.281 1.806 36.130", "Si 5.559 5.851 36.151", "Si 1.649 2.204 36.516", "Si 2.396 5.793 36.117", "Ge 5.970 3.839 34.921", "Si 5.816 7.719 34.771", "Ge 2.029 7.592 34.632", "Si 1.972 3.847 34.871", "Ge 3.963 3.767 33.501", "Si 3.972 -0.059 33.316", "Ge -0.012 7.671 33.367", "Si 0.082 3.859 33.446", "Si 3.956 1.886 32.013", "Si 3.960 5.719 32.057", "Si 0.056 1.917 32.069", "Si 7.817 5.719 32.001", "Si 5.903 1.873 30.686", "Si 5.874 5.740 30.667", "Si 1.991 1.915 30.702", "Si 2.014 5.728 30.702", "Ge 5.908 3.804 29.279", "Si 5.860 -0.071 29.333", "Ge 2.026 -0.063 29.342", "Si 1.971 3.822 29.308", "Ge 3.909 3.817 27.901", "Si 3.958 -0.056 27.924", "Ge 7.806 7.705 27.932", "Si 0.078 3.823 27.893", "Si 3.928 1.857 26.534", "Si 3.931 5.793 26.545", "Si 7.823 1.891 26.540", "Si 7.821 5.756 26.537", "Si 5.875 1.865 25.194", "Si 5.872 5.798 25.196", "Si 1.987 1.900 25.186", "Si 1.990 5.759 25.191", "Ge 5.890 3.834 23.825", "Si 5.848 -0.052 23.816", "Ge 2.005 -0.055 23.810", "Si 1.963 3.833 23.821", "Ge 3.904 3.840 22.418", "Si 3.945 -0.046 22.411", "Ge 7.786 7.725 22.411", "Si 0.057 3.841 22.418", "Si 3.919 1.882 21.041", "Si 3.919 5.803 21.040", "Si 7.803 1.921 21.042", "Si 7.803 5.764 21.040", "Si 5.859 1.888 19.693", "Si 5.859 5.809 19.692", "Si 1.973 1.926 19.694", "Si 1.974 5.771 19.694", "Ge 5.875 3.850 18.318", "Si 5.834 -0.035 18.320", "Ge 1.989 -0.035 18.321", "Si 1.949 3.851 18.319", "Ge 3.887 3.858 16.914", "Si 3.929 -0.028 16.918", "Ge 7.773 -0.027 16.916", "Si 0.044 3.858 16.917", "Si 3.903 1.897 15.542", "Si 3.904 5.823 15.543", "Si 7.789 1.937 15.542", "Si 7.789 5.783 15.542", "Si 5.844 1.906 14.196", "Si 5.845 5.827 14.196", "Si 1.959 1.941 14.195", "Si 1.959 5.792 14.195", "Ge 5.858 3.868 12.819", "Si 5.821 -0.017 12.825", "Ge 1.972 -0.017 12.818", "Si 1.935 3.869 12.826", "Ge 3.868 3.876 11.415", "Si 3.918 -0.010 11.424", "Ge 7.754 -0.010 11.415", "Si 0.032 3.875 11.424", "Si 3.888 1.911 10.047", "Si 3.888 5.844 10.048", "Si 7.773 1.959 10.047", "Si 7.773 5.796 10.047", "Si 5.828 1.943 8.704", "Si 5.828 5.828 8.704", "Si 1.943 1.943 8.704", "Si 1.943 5.828 8.704", "Ge 5.828 3.886 7.330", "Si 5.828 0.000 7.330", "Ge 1.943 0.000 7.330", "Si 1.943 3.886 7.330", "H 4.639 3.886 6.367", "H 7.017 3.886 6.367", "H 6.982 0.000 6.396", "H 4.674 0.000 6.396", "H 3.132 0.000 6.367", "H 0.754 0.000 6.367", "H 0.789 3.886 6.396", "H 3.097 3.886 6.396", "Si 1.679 1.050 52.481", "Si 4.828 1.709 52.430", "Si 5.703 2.626 49.627", "Si 2.138 5.315 46.944", "Si 3.229 2.517 47.758", "Si 3.546 0.047 45.871", "Si 0.382 5.447 44.346", "Si 7.243 2.689 43.705", "Si 5.673 6.697 53.103", "Si 6.501 5.535 39.084", "Si 0.845 1.683 49.643", "Si 0.660 5.864 52.518", "Si 1.619 6.388 39.073", "Si 4.796 2.667 41.696", "Si 6.731 0.175 45.530", "Si 2.446 6.950 42.999", "Si 6.316 5.541 50.443", "Si 1.982 1.865 42.134", "Si 6.056 2.335 39.072", "Si 1.247 1.705 39.303", "Si 4.089 5.664 40.878", "Si 0.050 6.888 48.322", "H 1.034 1.482 53.723", "H 5.145 3.003 53.045", "H 1.519 4.835 53.103", "H 4.683 6.057 53.972", "O 3.975 5.758 36.547", "O 4.706 2.337 48.392", "O 0.991 2.592 43.161", "O 2.817 7.585 44.444", "O 4.975 1.987 40.226", "O 1.866 7.992 39.113", "O 7.416 1.538 39.400", "O 3.071 1.445 46.549", "O 4.480 4.222 41.465", "O 1.630 0.290 42.158", "O 6.354 3.925 39.079", "O 3.545 2.053 42.518", "O 3.116 6.596 46.832", "O 2.775 5.649 39.928", "O 7.095 4.244 44.135", "O 6.364 6.053 37.552", "O 1.607 5.899 37.529", "O 1.442 5.683 43.134", "O 5.139 0.040 45.677", "O 5.538 1.875 37.599", "O 7.171 6.200 53.504", "O 1.528 7.214 52.289", "O 1.300 5.061 45.603", "O 7.061 1.650 44.938", "O 7.895 1.600 36.369", "O 5.601 0.539 53.247", "O 3.244 1.429 52.516", "O 1.777 2.427 40.641", "O 3.789 6.583 42.179", "O 2.104 2.344 48.899", "O 0.168 5.983 39.663", "O 5.574 4.162 50.093", "O 0.982 1.839 51.244", "O 6.476 6.387 49.071", "O 0.851 0.114 49.293", "O 1.684 2.691 38.088", "O 0.018 5.322 51.113", "O 6.140 2.408 42.557", "O 7.304 6.810 44.534", "O 5.406 6.317 51.535", "O 7.224 2.346 49.156", "O 7.439 7.691 46.967", "O 3.054 4.025 47.218", "O 1.022 5.614 48.080", "O 5.354 6.194 40.018", "O 5.312 1.684 50.880", "H 2.699 1.150 36.489"]}, "notes_on_the_results": {"warnings": ["At the interface r²SCAN puts H 0.49 eV lower in place of O, so the main values aren't those of its lowest site."]}, "run_times": ["r²SCAN relaxation in our DFT code, 55 runs (168 to 337 atoms): 110 to 2,942 s each on 16 vCPUs (AMD EPYC).", "search of the dopant's sites with the learned potential PET-MAD (168 atoms): 1,488 s on 16 vCPUs (AMD EPYC).", "r²SCAN single point in our DFT code, 19 runs (2 to 336 atoms): 8 to 289 s each on 16 vCPUs (AMD EPYC).", "r²SCAN single point in our DFT code, 10 runs (168 to 337 atoms): 257 to 479 s each on 32 vCPUs (AMD EPYC).", "HSE06 single point in our DFT code, 5 runs (168 to 169 atoms): 171 to 273 s each on 32 vCPUs (AMD EPYC, Intel Xeon).", "HSE06 single point in our DFT code, 4 runs (168 to 169 atoms): 302 to 703 s each on 60 vCPUs (AMD EPYC, Intel Xeon).", "HSE06 single point in our DFT code, 3 runs (2 to 168 atoms): 9 to 164 s each on 16 vCPUs (AMD EPYC).", "run in our DFT code that needed a larger machine (169 atoms): 447 s on 60 vCPUs (AMD EPYC).", "r²SCAN relaxation in our DFT code, 2 runs (337 atoms): 542 to 765 s each on 32 vCPUs (AMD EPYC).", "run in our DFT code that needed a larger machine (337 atoms): 425 s on 32 vCPUs (AMD EPYC).", "r²SCAN single point in our DFT code (337 atoms): 429 s on 60 vCPUs (AMD EPYC).", "r²SCAN band edges of a bulk crystal in our DFT code, 2 runs (8 atoms): 6 to 10 s each on 16 vCPUs (AMD EPYC).", "HSE06 band edges of a bulk crystal in our DFT code (8 atoms): 12 s on 16 vCPUs (AMD EPYC)."]}